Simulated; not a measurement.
{"formula": "Pd4In3Ga4", "space_group": "Immm", "property": "Bader charges", "method": {"name": "r²SCAN, with Bader's analysis of the density", "program": "our DFT code", "known_error": "In our tests on over 100 crystals, our DFT code's and VASP's mean charges of an element differed by 0.01 e in the median, and by about 0.3 e at most, in perchlorates, where our DFT code's match a calculation with all the electrons."}, "notes": ["Sites are numbered by element in the order of the structure's list, and are given only where an element's atoms differ by 0.05 e or more.", "A Bader charge is not an oxidation state: in a salt it's usually smaller, and in an alloy it also counts how the atoms share the space.", "Our own script averages the atoms' charges, and gives any maximum of the density on a bond between two like atoms of a non-metal or metalloid to those atoms.", "Electrons between the atoms, as in an electride, count as an atom's unless the density has a maximum there."], "values": {"mean_charges_e": {"Pd": -0.77, "In": 0.57, "Ga": 0.34}, "charges_of_unlike_sites_e": {"Pd1": -0.71, "Pd2": -0.83, "In1": 0.62, "In2": 0.54}, "mean_basin_volumes_Å3": {"Pd": 19.5, "In": 18.1, "Ga": 15.8}}, "structure": {"cell": {"a": 3.193, "b": 8.313, "c": 14.722}, "sites": [["Pd", "4g", 0, 0.2316, 0], ["Pd", "4i", 0, 0, 0.2483], ["In", "2c", 0.5, 0.5, 0], ["In", "4j", 0.5, 0, 0.0982], ["Ga", "8l", 0, 0.302, 0.1731]], "relaxed_in": "r²SCAN", "starting_structure": "a calculated one from the Alexandria database"}, "ground_state": {"method": "r²SCAN", "program": "our DFT code", "energy_above_hull_meV_per_atom": 111, "magnetic_order": "none"}, "run_times": {"this_property": ["Our DFT code, r²SCAN single point with Bader charges (11 atoms, 480 k-points): 36 s on 4 vCPUs (AMD EPYC)."]}}